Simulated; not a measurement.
{"subject": "A step of wet etching: the Ge–H bond of GeH₃–H, attacked in water by OH⁻, with 3 further water molecules", "context": "The molecule can be a dissolved product of etching. The etchant is met in TMAH, KOH and ammonia baths. Clusters and etchants are crossed systematically, so this needn't be a workable etch, and one step's rate isn't a film's etch rate.", "cluster_smiles": "[GeH3:1][H:2]", "etchant_smiles": "[OH-:3]", "numbered_atoms": "1 is the centre, 2 leaves it, and 3 or an atom like it attacks. Protons on N, O, S and halogens are free to move, so the names are of the starting forms.", "total_charge": -1, "method": {"search": "A learned potential (OrbMol-v2), with a correction for the solvent that we fitted to DFT, searched at random for the complexes, intermediates and saddles, with protons passing directly or by way of the other molecules. It kept only paths on which the named etchant breaks the named bond, though a water may bind the centre too, and which leave the cluster's other bonds whole. So an attack by another of the molecules, on another bond or on a capping group may be faster. Most of that search ran on a quicker network that we taught to copy the potential, which then refined the lowest. All structures are closed shells, so no path by way of radicals, or of the solid's own electrons and holes, was searched.", "structures_and_vibrations": "B3LYP-D4 in PySCF, in a C-PCM continuum of water with SMD's radii (but at least 2 Å for metals), then converged the lowest candidates, followed each saddle downhill to both its ends by relaxations in short steps, and gave the vibrations, by differences of its forces. Its basis is def2-SVP on H to F, and def2-TZVP on heavier atoms without the main groups' f functions, with diffuse functions on N, chalcogens and halogens. Every structure, vibration and energy here is from DFT or beyond. ", "energies": "Final energies are single points by PySCF, in the def2-TZVPD basis with density fitting, in SMD's continuum of water at 25 °C, with SMD18's radii for Br and I and at least 2 Å for each metal. Elements past Kr have def2's scalar-relativistic core potentials, and there is no other relativity, no spin–orbit coupling and no counterpoise correction. The second continuum is C-PCM, with 1.2 times the van der Waals radii (1.32 Å for H, and at least 2.4 Å for metals) and no surface tensions. The values in a vacuum are on the same structures. There most ions with two or more negative charges don't bind their last electrons, which only the basis holds in. CCSD(T) is a composite estimate of its basis limit in a vacuum, with ωB97M-V's solvation energy added: Hartree–Fock in quadruple zeta, MP2's correlation extrapolated from triple and quadruple zeta (both by PySCF), and Psi4's DLPNO-CCSD(T) less its local MP2 in triple zeta, with its normal cut-offs, but for a tight one on pairs and looser ones on triples. The bases are jun-cc-pV(n+d)Z for H, B to F and Al to Cl, cc-pwCVnZ for the d block, and aug-cc-pwCVnZ less its highest diffuse shell for the heavier p block, with core potentials from Cu on. The d block's outer cores and the heavier p block's d shells are correlated, and other cores are frozen. On 14 small reactions of ours, the local approximation was 0.014 eV (0.6% of their mean size) from canonical CCSD(T) on average, and at most 0.04 eV (3%), and bound every complex a little too weakly.", "charges_and_bond_orders": "Charges, Wiberg's bond orders (both in intrinsic atomic orbitals) and frontier levels are ωB97M-V's in SMD. Atoms are numbered by their lines in that point's own structure, and angles are in degrees.", "free_energies": "A free energy adds to each method's energy the zero-point and thermal terms of a rigid rotor and harmonic oscillator, with Grimme's free-rotor entropy for soft modes, at 1 mol/L. Each state is the lowest arrangement that was found for it, with no symmetry number or entropy of conformers, so values are for one bond. Changes of conformer and of hydrogen bonds, the moves of protons away from an intermediate's centre or within the reactants' and products' complexes, and a metal's uptake of water are all taken to be fast.", "barriers_and_rates": "The barrier is the largest rise in free energy along the path, from the separate reactants, their complex, or any intermediate that is reached before that rise's top. B3LYP-D4, with estimated thermal terms, judges which minima off the path are so reached. But where such a minimum seemed deep enough to raise the barrier, and its way in lay within about 30 kJ/mol of that top, ωB97M-V at 25 °C settles it for all methods. Every method's barrier is along the path that is lowest by ωB97M-V, which needn't be its own lowest. Rates are Eyring's, with no tunnelling or recrossing. The continuum is that of pure water at 25 °C at every temperature, which is a rough stand-in for a hot or concentrated bath, and its own entropy is counted in the energy. Bringing molecules together costs a gas's entropy here, so a barrier from the separate reactants probably grows too fast with temperature, by roughly 15 kJ/mol in 100 K, and these rates give no reliable activation energy."}, "known_errors": "These calculations missed their check against measurements, in every method. On 31 measured rates of molecules in water, ωB97M-V's barriers are 13 kJ/mol (17%) off on average, which is over a hundredfold in rate. It orders 49 of 53 clearly different pairs of molecules' rates rightly, but its differences are about as far off as the measured ones are large. Against 19 etch rates of Si, Ge and their compounds, each taken as one site's barrier, it's 27 kJ/mol (30%) off, and orders only 16 of 21 clear pairs rightly, so it doesn't predict selectivities. Its 22 activation energies are 30 kJ/mol (51%) too low on average. No molecule tested an oxidation, fluoride's attack on Si, or any bond of Si or Ge but Si–O, and nothing tested HfO₂, ZrO₂, a low-k film or any III–V compound but AlN. For bonds of Ge, ωB97M-V rightly makes SiGe slower than Si in TMAH, but with a barrier 40 kJ/mol (46%) too high. That of Ge in H₂O₂ is 57 (83%) too high, which wrongly makes it slower than Si there, though it really etches far faster. Water's own path also runs in such a bath, so a barrier above water's doesn't mean that this etchant slows the step. In our own tests, three new searches in place of the one, with an earlier and less thorough way of following them up, moved 102 barriers by 4 kJ/mol (6%) on average, 13 of them by over 10, and by at most 26. Converging and vibrating the structures again in a triple-zeta basis on every atom moved 21 smaller cases' barriers by 1.2 kJ/mol (1.4%) on average, and by at most 4. The forces leave out the grid's response. Adding it, on a finer grid, moved 34 structures' free energies by 0.3 kJ/mol on average (0.4% of a typical barrier), and by at most 3.", "separate_reactants": {"about": "The zero of every level is the cluster alone at 1 mol/L, and the etchant together with its waters at 1 mol/L, each in the continuum.", "cluster": {"centre": "Ge1", "centre's_charge": 0.4, "centre's_neighbours": [{"atoms": "Ge1–H2", "group": "H, which leaves", "length_ang": 1.539, "bond_order": 0.97, "charge": -0.1}, {"atoms": "Ge1–H3", "group": "H", "length_ang": 1.539, "bond_order": 0.97, "charge": -0.1, "angle_from_the_leaving_atom": 110}, {"atoms": "Ge1–H4", "group": "H", "length_ang": 1.539, "bond_order": 0.97, "charge": -0.1, "angle_from_the_leaving_atom": 109}, {"atoms": "Ge1–H5", "group": "H", "length_ang": 1.539, "bond_order": 0.97, "charge": -0.1, "angle_from_the_leaving_atom": 109}], "highest_filled_eV": -11.562, "lowest_empty_eV": 1.465}, "etchant_with_its_waters": {"molecules": "OH⁻ + 3 H₂O", "highest_filled_eV": -9.85}}, "mechanism": "associative: the centre takes a new group, and the bond breaks afterwards", "lowest_path_found": [{"point": "the reactants' complex", "molecules": "GeH₄ + OH⁻ + 3 H₂O", "free_energy_at_25_C_kJ_per_mol": {"ωB97M-V": 29.6, "PBE0-D3(BJ)": 28.5, "r²SCAN-D4": 29.6, "LC-ωPBE-D3(BJ)": 29.9, "CCSD(T)": 29.9, "ωB97M-V in C-PCM": 38.6}, "energy_without_thermal_terms_by_ωB97M-V_kJ_per_mol": -14.2, "centre": "Ge1", "centre's_charge": 0.39, "centre's_neighbours": [{"atoms": "Ge1–H2", "group": "H, which leaves", "length_ang": 1.538, "bond_order": 0.97, "charge": -0.1}, {"atoms": "Ge1–H7", "group": "H", "length_ang": 1.54, "bond_order": 0.97, "charge": -0.09, "angle_from_the_leaving_atom": 109}, {"atoms": "Ge1–H8", "group": "H", "length_ang": 1.538, "bond_order": 0.97, "charge": -0.1, "angle_from_the_leaving_atom": 110}, {"atoms": "Ge1–H9", "group": "H", "length_ang": 1.539, "bond_order": 0.97, "charge": -0.1, "angle_from_the_leaving_atom": 110}]}, {"point": "saddle 1", "what": "Between the two ends of its descents, Ge1–O3 forms.", "unstable_mode_per_cm": "53i", "that_mode_mostly_changes": ["Ge1–O3"], "free_energy_at_25_C_kJ_per_mol": {"ωB97M-V": 101.0, "PBE0-D3(BJ)": 104.2, "r²SCAN-D4": 104.6, "LC-ωPBE-D3(BJ)": 109.4, "CCSD(T)": 111.2, "ωB97M-V in C-PCM": 113.8}, "energy_without_thermal_terms_by_ωB97M-V_kJ_per_mol": 53.8, "note": "By ωB97M-V, with the thermal terms, it lies under a neighbouring minimum, and so is no barrier from that side.", "centre": "Ge1", "centre's_charge": 0.47, "centre's_neighbours": [{"atoms": "Ge1–H2", "group": "H, which leaves", "length_ang": 1.643, "bond_order": 0.78, "charge": -0.25}, {"atoms": "Ge1–O3", "group": "OH", "length_ang": 2.262, "bond_order": 0.26, "charge": -1.13, "hydrogen_bonds_accepted": 0, "angle_from_the_leaving_atom": 178}, {"atoms": "Ge1–H7", "group": "H", "length_ang": 1.542, "bond_order": 0.94, "charge": -0.13, "angle_from_the_leaving_atom": 96}, {"atoms": "Ge1–H8", "group": "H", "length_ang": 1.544, "bond_order": 0.93, "charge": -0.13, "angle_from_the_leaving_atom": 96}, {"atoms": "Ge1–H9", "group": "H", "length_ang": 1.542, "bond_order": 0.94, "charge": -0.12, "angle_from_the_leaving_atom": 97}]}, {"point": "intermediate 1", "what": "an adduct", "molecules": "GeH₅O⁻ + 3 H₂O", "free_energy_at_25_C_kJ_per_mol": {"ωB97M-V": 102.5, "PBE0-D3(BJ)": 104.7, "r²SCAN-D4": 105.2, "LC-ωPBE-D3(BJ)": 110.9, "CCSD(T)": 113.3, "ωB97M-V in C-PCM": 113.3}, "energy_without_thermal_terms_by_ωB97M-V_kJ_per_mol": 53.5, "centre": "Ge1", "centre's_charge": 0.49, "centre's_neighbours": [{"atoms": "Ge1–H2", "group": "H, which leaves", "length_ang": 1.655, "bond_order": 0.76, "charge": -0.26}, {"atoms": "Ge1–O3", "group": "OH", "length_ang": 2.206, "bond_order": 0.28, "charge": -1.11, "hydrogen_bonds_accepted": 0, "angle_from_the_leaving_atom": 178}, {"atoms": "Ge1–H7", "group": "H", "length_ang": 1.545, "bond_order": 0.93, "charge": -0.13, "angle_from_the_leaving_atom": 95}, {"atoms": "Ge1–H8", "group": "H", "length_ang": 1.547, "bond_order": 0.93, "charge": -0.14, "angle_from_the_leaving_atom": 95}, {"atoms": "Ge1–H9", "group": "H", "length_ang": 1.544, "bond_order": 0.93, "charge": -0.13, "angle_from_the_leaving_atom": 96}], "imaginary_modes_counted_as_real_per_cm": ["49i"]}, {"point": "held point 1", "what": "No lower saddle was found for this part, in which Ge1–H2 breaks. In its place this is the structure relaxed with Ge1–H2 held apart, from which DFT falls to the bonded side when it's let go.", "force_left_on_that_bond_eV_per_ang": 0.05, "free_energy_at_25_C_kJ_per_mol": {"ωB97M-V": 117.3, "PBE0-D3(BJ)": 119.1, "r²SCAN-D4": 116.5, "LC-ωPBE-D3(BJ)": 124.5, "CCSD(T)": 128.8, "ωB97M-V in C-PCM": 116.2}, "energy_without_thermal_terms_by_ωB97M-V_kJ_per_mol": 74.1, "centre": "Ge1", "centre's_charge": 0.79, "centre's_neighbours": [{"atoms": "Ge1–H2", "group": "H, which leaves", "length_ang": 3.108, "bond_order": 0.07, "charge": -0.6}, {"atoms": "Ge1–O3", "group": "OH", "length_ang": 1.839, "bond_order": 0.71, "charge": -0.91, "hydrogen_bonds_accepted": 0, "angle_from_the_leaving_atom": 176}, {"atoms": "Ge1–H7", "group": "H", "length_ang": 1.535, "bond_order": 0.93, "charge": -0.12, "angle_from_the_leaving_atom": 75}, {"atoms": "Ge1–H8", "group": "H", "length_ang": 1.537, "bond_order": 0.93, "charge": -0.12, "angle_from_the_leaving_atom": 75}, {"atoms": "Ge1–H9", "group": "H", "length_ang": 1.531, "bond_order": 0.95, "charge": -0.1, "angle_from_the_leaving_atom": 74}]}, {"point": "intermediate 2", "what": "an intermediate with the bond broken and a new group on the centre", "molecules": "GeH₄O + H⁻ + 3 H₂O", "free_energy_at_25_C_kJ_per_mol": {"ωB97M-V": 109.5, "PBE0-D3(BJ)": 106.1, "r²SCAN-D4": 103.2, "LC-ωPBE-D3(BJ)": 116.2, "CCSD(T)": 117.2, "ωB97M-V in C-PCM": 110.5}, "energy_without_thermal_terms_by_ωB97M-V_kJ_per_mol": 62.0, "centre": "Ge1", "centre's_charge": 0.81, "centre's_neighbours": [{"atoms": "Ge1–H2", "group": "H, which leaves", "length_ang": 3.57, "bond_order": 0, "charge": -0.55}, {"atoms": "Ge1–O6", "group": "OH", "length_ang": 1.817, "bond_order": 0.76, "charge": -0.89, "hydrogen_bonds_accepted": 1, "angle_from_the_leaving_atom": 40}, {"atoms": "Ge1–H7", "group": "H", "length_ang": 1.541, "bond_order": 0.93, "charge": -0.12, "angle_from_the_leaving_atom": 87}, {"atoms": "Ge1–H8", "group": "H", "length_ang": 1.535, "bond_order": 0.95, "charge": -0.1, "angle_from_the_leaving_atom": 144}, {"atoms": "Ge1–H9", "group": "H", "length_ang": 1.54, "bond_order": 0.93, "charge": -0.12, "angle_from_the_leaving_atom": 88}], "imaginary_modes_counted_as_real_per_cm": ["8i"]}, {"point": "saddle 2", "what": "Between the two ends of its descents, H15 moves from O6 to H2.", "unstable_mode_per_cm": "944i", "that_mode_mostly_changes": ["H2–H15", "O6–H15"], "free_energy_at_25_C_kJ_per_mol": {"ωB97M-V": 112.4, "PBE0-D3(BJ)": 107.4, "r²SCAN-D4": 99.8, "LC-ωPBE-D3(BJ)": 118.6, "CCSD(T)": 118.6, "ωB97M-V in C-PCM": 104.9}, "energy_without_thermal_terms_by_ωB97M-V_kJ_per_mol": 75.1, "centre": "Ge1", "centre's_charge": 0.79, "centre's_neighbours": [{"atoms": "Ge1–H2", "group": "H, which leaves", "length_ang": 3.404, "bond_order": 0, "charge": -0.51}, {"atoms": "Ge1–O6", "group": "OH", "length_ang": 1.805, "bond_order": 0.78, "charge": -0.88, "hydrogen_bonds_accepted": 2, "angle_from_the_leaving_atom": 38}, {"atoms": "Ge1–H7", "group": "H", "length_ang": 1.541, "bond_order": 0.94, "charge": -0.12, "angle_from_the_leaving_atom": 70}, {"atoms": "Ge1–H8", "group": "H", "length_ang": 1.541, "bond_order": 0.94, "charge": -0.12, "angle_from_the_leaving_atom": 124}, {"atoms": "Ge1–H9", "group": "H", "length_ang": 1.541, "bond_order": 0.93, "charge": -0.12, "angle_from_the_leaving_atom": 121}], "other_changing_bonds": [{"atoms": "H2–H15", "length_ang": 1.123, "bond_order": 0.41}, {"atoms": "O6–H15", "length_ang": 1.144, "bond_order": 0.49}]}, {"point": "the products' complex", "molecules": "GeH₃O⁻ + H₂ + 3 H₂O", "free_energy_at_25_C_kJ_per_mol": {"ωB97M-V": 16.5, "PBE0-D3(BJ)": 20.7, "r²SCAN-D4": 10.2, "LC-ωPBE-D3(BJ)": 20.1, "CCSD(T)": 14.7, "ωB97M-V in C-PCM": 13.6}, "energy_without_thermal_terms_by_ωB97M-V_kJ_per_mol": -5.7, "centre": "Ge1", "centre's_charge": 0.78, "centre's_neighbours": [{"atoms": "Ge1–H2", "group": "H₂, which leaves", "length_ang": 3.85, "bond_order": 0, "charge": 0.01}, {"atoms": "Ge1–O3", "group": "O", "length_ang": 1.773, "bond_order": 0.88, "charge": -0.98, "hydrogen_bonds_accepted": 3}, {"atoms": "Ge1–H7", "group": "H", "length_ang": 1.55, "bond_order": 0.92, "charge": -0.14}, {"atoms": "Ge1–H8", "group": "H", "length_ang": 1.55, "bond_order": 0.92, "charge": -0.14}, {"atoms": "Ge1–H9", "group": "H", "length_ang": 1.551, "bond_order": 0.92, "charge": -0.14}], "imaginary_modes_counted_as_real_per_cm": ["10i"]}], "barrier": {"at_25_C_kJ_per_mol": {"ωB97M-V": 117.3, "PBE0-D3(BJ)": 119.1, "r²SCAN-D4": 116.5, "LC-ωPBE-D3(BJ)": 124.5, "CCSD(T)": 128.8, "ωB97M-V in C-PCM": 116.2}, "range_over_the_methods_kJ_per_mol": 12.6, "that_range_as_percent_of_ωB97M-V's_barrier": 11, "by_ωB97M-V_it_runs": "from the separate reactants to held point 1", "its_parts_by_ωB97M-V_kJ_per_mol": {"energy_in_a_vacuum": 66.0, "the_continuum": 8.2, "zero_point_energy": 1.4, "thermal_enthalpy": -0.9, "minus_T_times_entropy": 42.7}, "the_same_rise_by_the_structures'_B3LYP-D4_kJ_per_mol": 137.3}, "rates": [{"celsius": 25, "barrier_by_ωB97M-V_kJ_per_mol": 117.3, "log10_of_the_rate_per_second_with_1_mol_per_L_of_etchant": {"ωB97M-V": -7.8, "PBE0-D3(BJ)": -8.1, "r²SCAN-D4": -7.6, "LC-ωPBE-D3(BJ)": -9.0, "CCSD(T)": -9.8, "ωB97M-V in C-PCM": -7.6}, "log10_of_the_dilute_rate_constant_from_the_separate_reactants_by_ωB97M-V_L_per_mol_s": -7.8}, {"celsius": 80, "barrier_by_ωB97M-V_kJ_per_mol": 125.3, "log10_of_the_rate_per_second_with_1_mol_per_L_of_etchant": {"ωB97M-V": -5.7, "PBE0-D3(BJ)": -5.9, "r²SCAN-D4": -5.5, "LC-ωPBE-D3(BJ)": -6.7, "CCSD(T)": -7.4, "ωB97M-V in C-PCM": -5.5}}], "another_path": {"mechanism": "direct: no adduct of the new group was found to lie on the path", "points": ["the reactants' complex", {"point": "saddle 3", "what": "Between the two ends of its descents, Ge1–O4 forms, Ge1–H2 breaks and H16 moves from O6 to H2.", "unstable_mode_per_cm": "970i", "that_mode_mostly_changes": ["O6–H16", "H2–H16"], "free_energy_at_25_C_kJ_per_mol": {"ωB97M-V": 134.8, "PBE0-D3(BJ)": 130.2, "r²SCAN-D4": 121.1, "LC-ωPBE-D3(BJ)": 141.0, "CCSD(T)": 147.9, "ωB97M-V in C-PCM": 131.0}, "energy_without_thermal_terms_by_ωB97M-V_kJ_per_mol": 88.5, "centre": "Ge1", "centre's_charge": 0.71, "centre's_neighbours": [{"atoms": "Ge1–H2", "group": "H₂, which leaves", "length_ang": 2.177, "bond_order": 0.22, "charge": -0.32}, {"atoms": "Ge1–O4", "group": "OH", "length_ang": 1.909, "bond_order": 0.57, "charge": -0.91, "hydrogen_bonds_accepted": 1, "angle_from_the_leaving_atom": 175}, {"atoms": "Ge1–H7", "group": "H", "length_ang": 1.532, "bond_order": 0.93, "charge": -0.12, "angle_from_the_leaving_atom": 80}, {"atoms": "Ge1–H8", "group": "H", "length_ang": 1.535, "bond_order": 0.93, "charge": -0.1, "angle_from_the_leaving_atom": 82}, {"atoms": "Ge1–H9", "group": "H", "length_ang": 1.528, "bond_order": 0.94, "charge": -0.1, "angle_from_the_leaving_atom": 81}], "other_changing_bonds": [{"atoms": "H2–H16", "length_ang": 0.986, "bond_order": 0.51}, {"atoms": "O6–H16", "length_ang": 1.283, "bond_order": 0.37}]}, "the products' complex"], "barrier_at_25_C_kJ_per_mol": {"ωB97M-V": 134.8, "PBE0-D3(BJ)": 130.2, "r²SCAN-D4": 121.1, "LC-ωPBE-D3(BJ)": 141.0, "CCSD(T)": 147.9, "ωB97M-V in C-PCM": 131.0}}, "net_reaction": {"about": "That bond's reaction with the neutral reagent, between separate molecules in the continuum with no explicit water, each at 1 mol/L but for water, which is pure. Against eight measured equilibria, ωB97M-V's net reactions are 28 kJ/mol (109%) too favourable for the four in which HF replaces a borate's OH, and 6 (47%) off on average for the rest.", "smiles": "O + [GeH4] >> [H][H] + [OH][GeH3]", "free_energy_at_25_C_kJ_per_mol": {"ωB97M-V": 1.5, "PBE0-D3(BJ)": 7.2, "r²SCAN-D4": -1.9, "LC-ωPBE-D3(BJ)": 5.3, "CCSD(T)": 4.7, "ωB97M-V in C-PCM": -0.6}, "energy_without_thermal_terms_by_ωB97M-V_kJ_per_mol": 14.8}, "other_saddles_or_held_points": {"about": "These are the structures' own B3LYP-D4 energies, with no thermal terms, above the reactants' complex. None is on the paths above.", "list": [{"between": ["the products' complex", "intermediate 1"], "is_a_saddle": true, "energy_kJ_per_mol": 111.5, "changing_bonds_ang": ["Ge–H 2.40", "H–H 1.02", "O–H 1.25"]}]}, "starts_in_the_search": 8779, "doubts": ["Some of these results are doubtful; see the notes after them."], "series": ["Ge–H, with H or SiH₃ on the centre, in which what changes is the number of SiH₃ groups on the centre", "Ge–H, with H or GeH₃ on the centre, in which what changes is the number of GeH₃ groups on the centre", "GeH₃–H with each etchant"], "structures_ang": {"the separate cluster": ["Ge 0.000 0.000 -0.001", "H 1.130 0.026 -1.045", "H -1.244 -0.674 -0.605", "H -0.348 1.440 0.415", "H 0.462 -0.792 1.236"], "the reactants' complex": ["Ge -1.637 0.204 1.514", "H -1.697 -1.178 0.841", "O -0.977 0.157 -2.399", "O 1.722 1.905 0.247", "O 1.230 -2.278 0.313", "O 1.344 -0.194 -1.256", "H -2.764 0.315 2.557", "H -1.815 1.303 0.452", "H -0.277 0.379 2.211", "H 1.190 1.721 1.035", "H -1.522 0.542 -1.697", "H 1.589 1.087 -0.345", "H 1.280 -1.472 -0.307", "H 0.349 -2.222 0.712", "H 2.049 -0.290 -1.912", "H -0.065 0.021 -1.966"], "saddle 1": ["Ge -1.442 -0.762 0.616", "H -0.345 -1.799 1.265", "O -3.012 0.616 -0.253", "O 0.111 1.463 -2.236", "O 1.957 1.297 -0.171", "O 2.149 -1.363 0.537", "H -0.912 0.507 1.314", "H -1.043 -1.007 -0.855", "H -2.697 -1.460 1.177", "H -2.545 1.307 -0.747", "H -0.558 0.792 -2.031", "H 0.754 1.394 -1.490", "H 2.041 0.355 0.116", "H 1.591 1.756 0.600", "H 1.241 -1.588 0.842", "H 2.710 -1.507 1.315"], "intermediate 1": ["Ge -1.386 -0.910 0.547", "H -0.180 -1.989 0.893", "O -3.050 0.469 0.101", "O -0.091 1.752 -1.987", "O 1.894 1.435 -0.074", "O 2.240 -1.286 0.202", "H -0.817 0.228 1.422", "H -1.104 -0.880 -0.974", "H -2.533 -1.789 1.089", "H -2.671 1.254 -0.325", "H -0.681 0.994 -1.851", "H 0.606 1.635 -1.299", "H 2.037 0.466 0.062", "H 1.554 1.755 0.775", "H 1.353 -1.609 0.484", "H 2.831 -1.524 0.934"], "held point 1": ["Ge -0.434 1.549 1.273", "H -1.503 -0.387 -0.911", "O 0.092 2.668 2.635", "O 1.864 -1.871 -0.875", "O 0.504 0.197 -2.228", "O -0.637 -2.328 0.341", "H 0.677 0.508 1.084", "H -0.642 2.418 0.022", "H -1.735 0.966 1.830", "H 0.931 3.108 2.427", "H 1.057 -2.153 -0.388", "H 1.531 -1.112 -1.403", "H -0.334 -0.014 -1.688", "H 0.759 1.084 -1.931", "H -1.104 -3.098 -0.018", "H -1.025 -1.535 -0.168"], "intermediate 2": ["Ge 0.499 0.653 -2.206", "H -1.469 0.287 0.751", "O -0.267 -1.093 2.439", "O 1.103 -2.322 0.294", "O -0.239 2.462 1.028", "O -0.425 -0.616 -1.291", "H 1.603 1.220 -1.293", "H 1.087 -0.101 -3.408", "H -0.478 1.760 -2.642", "H 0.628 -1.778 -0.378", "H -0.783 -0.527 1.778", "H 0.704 -2.003 1.132", "H -0.722 1.588 0.909", "H 0.569 2.356 0.503", "H -0.872 -0.226 -0.465", "H -0.938 -1.660 2.850"], "saddle 2": ["Ge 1.248 0.928 -1.512", "H -0.234 1.055 1.549", "O -1.861 -1.276 -0.669", "O 2.122 -2.146 0.650", "O -2.665 0.393 1.501", "O 0.579 -0.124 -0.207", "H 1.143 2.394 -1.048", "H 2.718 0.526 -1.741", "H 0.417 0.696 -2.790", "H 1.567 -1.377 0.340", "H -2.324 -0.768 0.030", "H 2.918 -1.738 1.021", "H -1.708 0.693 1.540", "H -3.159 1.190 1.254", "H 0.179 0.479 0.679", "H -0.938 -0.923 -0.596"], "the products' complex": ["Ge -1.123 -0.822 1.121", "H -1.782 -0.836 -2.672", "O 0.203 0.064 0.347", "O -0.471 2.168 -1.042", "O 2.023 1.034 1.948", "O 1.657 -1.285 -1.350", "H -1.134 -2.296 0.642", "H -2.484 -0.171 0.764", "H -0.949 -0.799 2.662", "H -1.337 -0.542 -2.129", "H -0.232 1.339 -0.508", "H -0.929 1.829 -1.824", "H 1.296 0.667 1.343", "H 1.676 1.879 2.267", "H 2.493 -1.455 -0.892", "H 1.093 -0.776 -0.677"], "saddle 3": ["Ge 1.023 -0.375 1.133", "H -0.226 1.090 2.149", "O 0.673 -1.351 -2.288", "O 2.098 -1.575 0.108", "O -1.436 0.406 -1.636", "O -1.612 1.894 0.544", "H -0.334 -1.078 1.027", "H 1.710 -0.424 2.505", "H 1.298 0.841 0.248", "H -0.035 -0.725 -2.017", "H 1.212 -1.488 -1.474", "H 2.057 -2.474 0.468", "H -1.506 0.971 -0.801", "H -1.587 1.022 -2.368", "H -2.495 1.825 0.939", "H -0.840 1.442 1.463"]}, "notes_on_the_results": {"doubts": ["The highest point of the climb is held point 1, and no saddle, so the barrier is only a rough one."]}, "run_times": ["search by a learned potential (OrbMol-v2) plus a model of solvation, 2 runs (11 to 16 atoms): 298 to 978 s each on 16 vCPUs (AMD EPYC).", "convergence of saddles, with the descents to their ends, by B3LYP-D4 in C-PCM water, in PySCF, 5 runs (16 atoms): 355 to 660 s each on 4 vCPUs (AMD EPYC).", "relaxation of the lowest candidates by B3LYP-D4 in C-PCM water, in PySCF, 9 runs (2 to 16 atoms): 12 to 355 s each on 4 vCPUs (AMD EPYC, Intel Xeon).", "vibrations by B3LYP-D4 in C-PCM water, in PySCF, 8 runs (16 atoms): 102 to 146 s each on 16 vCPUs (AMD EPYC, Intel Xeon).", "search by a learned potential (OrbMol-v2) plus a model of solvation, 4 runs (2 to 6 atoms): 10 to 15 s each on 4 vCPUs (AMD EPYC).", "vibrations by B3LYP-D4 in C-PCM water, in PySCF, 5 runs (2 to 11 atoms): 4 to 101 s each on 4 vCPUs (AMD EPYC).", "def2-TZVPD single points in PySCF, in four functionals in SMD water, and in ωB97M-V also in C-PCM and a vacuum, 13 runs (2 to 16 atoms): 5 to 194 s each on 4 vCPUs (AMD EPYC)."]}